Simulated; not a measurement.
{"formula": "HfTi2Fe9", "space_group": "R-3m", "property": "relaxed structure and formation energy", "method": {"name": "r²SCAN", "program": "dft", "known_error": "On magnetic metals in our tests, it missed measured formation enthalpies by 0.08 eV per atom and volumes by 2% on average. Its competing phases and elements may have used any of our builds. Put on one zero, their energies agreed within 0.13 meV per atom in nine of ten, but about one magnetic run in fifty ended in another state."}, "notes": ["A learned potential took the relaxation's first steps, and DFT finished it. No distortion of lower symmetry was looked for, except any that an order of spins or orbitals brings, so the crystal may be unstable against one.", "The values with spin–orbit coupling rest on a further run, with no atom moved and the spins started along c. All the others leave it out.", "The hull is built from a list of measured and predicted phases of these elements, in the same method. Most of those were relaxed by a learned potential and then loosely by DFT, which in a few left the potential's cell as it was.", "In our tests the cohesive energies of 22 transition metals missed by 0.4 eV per atom on average, and a compound carries its elements' errors in proportion.", "The states at the Fermi level are averaged over about 0.1 eV.", "A label such as Fe1 counts that element's sites, in the structure's order.", "The formation energy is relative to hcp Hf, ω-Ti (lower in r²SCAN than its usual form) and ferromagnetic bcc Fe.", "Our list of phases has no other structure of this formula, so none was compared.", "r²SCAN puts the magnetic metals Cr, Fe and Co too low in energy beside many of their compounds, so one that has been made can seem unstable, most of all where that element is among its competing phases. In our tests, the formation energies of CoSb, Co₂P, Zr₂Co, HfCo₂, FeGe, FeSi and Cr₃Si lay about 0.1 to 0.2 eV per atom above measured ones, but those of Pt's alloys with Cr or Fe (CrPt₃, FePt, FePt₃ and Fe₃Pt) lay about as far below.", "r²SCAN can give a metal moments that are too large, or that the real one lacks, and can choose the wrong order."], "structure": {"cell": {"a": 4.859, "c": 23.567}, "sites": [["Hf", "3a", 0, 0, 0], ["Ti", "6c", 0, 0, 0.1436], ["Fe", "3b", 0, 0, 0.5], ["Fe", "6c", 0, 0, 0.3331], ["Fe", "18h", 0.1653, 0.8347, 0.2484]], "relaxed_in": "r²SCAN", "before_relaxation": {"source": "a calculated one from the Alexandria database", "space_group": "R-3m", "cell": {"a": 4.789, "c": 23.508}, "sites": [["Hf", "3a", 0, 0, 0], ["Ti", "6c", 0, 0, 0.1435], ["Fe", "3b", 0, 0, 0.5], ["Fe", "6c", 0, 0, 0.3335], ["Fe", "18h", 0.1645, 0.8355, 0.2476]]}}, "values": {"formation_energy_eV_per_atom": -0.14, "energy_above_hull_meV_per_atom": 35, "cohesive_energy_eV_per_atom": 4.95, "band_gap_eV": 0.0, "states_at_fermi_level_per_eV_per_atom": 0.37, "unenhanced_sommerfeld_coefficient_mJ_per_K2_per_mol_of_atoms": 0.88, "density_g_per_cm3": 8.03, "volume_Å3_per_atom": 13.38, "magnetic_order": "ferrimagnetic", "kind_of_order_is_decided_in_this_method": true, "net_moment_μB_per_formula_unit": 17.63, "formation_energy_with_spin_orbit_eV_per_atom": -0.14, "band_gap_with_spin_orbit_eV": 0.0, "states_at_fermi_level_with_spin_orbit_per_eV_per_atom": 0.39, "dimensions_of_bonding": 3, "is_polar": false, "nearest_neighbours_Å": {"Fe–Fe": 2.39, "Ti–Fe": 2.8, "Hf–Fe": 2.81}, "neighbours": {"Hf": "18 Fe (6 at 2.81 and 12 at 3.15 Å) and 2 Ti at 3.38 Å", "Ti": "12 Fe (6 at 2.80, 3 at 2.83 and 3 at 2.86 Å), 3 Ti at 3.01 Å and 1 Hf at 3.38 Å", "Fe1": "6 Fe at 2.39 Å and 6 Ti at 2.86 Å [icosahedron]", "Fe2": "9 Fe (3 at 2.43, 3 at 2.45 and 3 at 2.81 Å) and 3 Hf at 2.81 Å", "Fe3": "7 Fe at 2.39 to 2.45 Å, 3 Ti (2 at 2.80 and 1 at 2.83 Å) and 2 Hf at 3.15 Å [icosahedron]"}, "lowest_mixture_of_other_formulas": [{"formula": "TiFe2", "space_group": "Fd-3m", "share_of_atoms": 0.5, "formation_energy_eV_per_atom": -0.218, "structure_is_by_analogy": true}, {"formula": "HfFe5", "space_group": "F-43m", "share_of_atoms": 0.5, "formation_energy_eV_per_atom": -0.133, "structure_is_by_analogy": true}], "energy_above_that_mixture_meV_per_atom": 35}, "notes_on_the_results": {"notes": ["The TiFe₂ in the mixture lies 7 meV per atom below a measured form, which is in space group P6_3/mmc (COD 1539904)."]}, "run_times": {"relaxation_and_ground_state": ["The learned potential PET-OMat, first guess at the structure, which DFT may not use (12 atoms): 7 s on 4 vCPUs (AMD EPYC).", "r²SCAN single point, 3 runs (12 atoms, spin-polarised): from 40 s (64 k-points) to 1.7 min (256 k-points, light settings) on 4 vCPUs (Intel Xeon), summing to 3.6 min.", "r²SCAN relaxation, 2 runs (12 atoms, 256 k-points, spin-polarised): 16 s (11 steps) and 34 s (6 steps) on 16 vCPUs.", "r²SCAN single point, 22 runs (12 atoms, 256 k-points, light settings): from 22 s to 94 s (spin-polarised) on 4 vCPUs (Intel Xeon), summing to 17 min.", "r²SCAN single point, 65 runs (spin-polarised): from 8 s to 11 min (both of those: 12 atoms, 256 k-points, light settings) on 16 vCPUs, summing to 94 min.", "r²SCAN single point with band energies (12 atoms, 500 k-points, bands at 154 k-points, spin-polarised): 37 s on 16 vCPUs (Intel Xeon).", "r²SCAN single point with density of states (12 atoms, 108 k-points, 864-point k-mesh for the density of states, spin-polarised): 9 s on 16 vCPUs (AMD EPYC).", "r²SCAN+SOC single point with density of states (12 atoms, 108 k-points, 864-point k-mesh for the density of states): 22 s on 16 vCPUs (AMD EPYC).", "Together these used 27 vCPU-hours."]}}